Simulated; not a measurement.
{"formula": "C7H15NO3", "space_group": "P2_1", "property": "spin–orbit splittings at the band edges", "method": {"name": "r²SCAN with spin–orbit coupling", "program": "dft", "known_error": "In our tests on 11 semiconductors with no atom heavier than tellurium, r²SCAN's split-off energies were typically 5% under the measured ones (in Carrier and Wei, arXiv:cond-mat/0403409), while its gaps are usually too narrow, and its spin splittings have had only one test against measurement (Sakano et al., arXiv:1205.3005)."}, "notes": ["The bands, and so the gap, were made self-consistent with spin–orbit coupling, with no atom moved.", "Coordinates of k are in the reciprocal axes of the conventional cell.", "The remaining notes are on the crystal's structure and ground state.", "In a crystal of molecules, the gap in r²SCAN+rVV10 was typically 35 to 45% narrower than by G₀W₀ in our tests."], "structure": {"cell": {"a": 7.494, "b": 5.676, "c": 9.286, "beta": 98.31}, "sites": [["C", "2a", 0.0828, 0.0021, 0.1335], ["C", "2a", 0.1783, 0.0259, 0.7133], ["C", "2a", 0.209, 0, 0.4454], ["C", "2a", 0.2724, 0.9055, 0.5983], ["C", "2a", 0.3047, 0.8519, 0.3431], ["C", "2a", 0.303, 0.7056, 0.0964], ["C", "2a", 0.4014, 0.1056, 0.1543], ["H", "2a", 0.0118, 0.3672, 0.8414], ["H", "2a", 0.0603, 0.1679, 0.1869], ["H", "2a", 0.073, 0.0293, 0.0164], ["H", "2a", 0.0627, -0.0258, 0.4194], ["H", "2a", 0.1423, 0.3304, 0.3968], ["H", "2a", 0.2033, 0.5743, 0.1154], ["H", "2a", 0.2452, 0.7157, 0.6004], ["H", "2a", 0.2586, 0.6712, 0.3494], ["H", "2a", 0.2867, 0.7577, -0.0177], ["H", "2a", 0.3876, 0.2505, 0.2281], ["H", "2a", 0.3682, 0.1578, 0.0408], ["H", "2a", 0.4178, 0.9327, 0.6223], ["H", "2a", 0.4508, 0.8588, 0.3747], ["H", "2a", 0.4402, 0.6448, 0.1328], ["H", "2a", 0.4637, 0.5298, 0.8237], ["O", "2a", -0.0095, 0.4941, 0.2945], ["O", "2a", 0.2707, 0.1461, 0.8096], ["O", "2a", 0.2516, 0.2431, 0.4404], ["N", "2a", 0.2708, 0.9188, 0.1833]], "relaxed_in": "r²SCAN+rVV10", "starting_structure": "a measured one from the Crystallography Open Database"}, "values": {"r²SCAN_gap_without_the_coupling_eV": 5.54, "r²SCAN_gap_with_the_coupling_eV": 5.54, "valence_top_at": "near k = (0.08, 0, −0.08)", "conduction_bottom_at": "zone-boundary point k = (0.5, 0, 0)", "valence_spin_splitting_meV": 0, "conduction_spin_splitting_meV": 0, "conduction_spin_splitting_coefficient_α_eV_Å": "under 0.05"}, "ground_state": {"method": "r²SCAN+rVV10", "program": "dft", "energy_above_hull_meV_per_atom": 139, "magnetic_order": "none"}, "notes_on_the_results": {"notes": ["Without the coupling, neither edge is a threefold level that lies clear of the other bands, so no split-off energy is given.", "Spins at the valence edge: the band's two branches lie within 1 meV of each other. The edge lies 0.084 Å⁻¹ from Γ, where time reversal makes them meet, and 1.8 meV higher than the band there. That is more than the splitting, so the edge has been moved by something else, and no linear coefficient describes it.", "Spins at the conduction edge: the band's two branches lie within 1 meV of each other. Near the zone-boundary point k = (0.5, 0, 0) they have no splitting that is linear in k, or one with a coefficient under 0.05 eV Å.", "The remaining notes are on the crystal's structure and ground state.", "Its volume ends 7% smaller and its cell's b ends 7% shorter than in the measured structure from which it began. The calculation leaves out thermal and zero-point expansion."]}, "run_times": {"this_property": ["r²SCAN single point (52 atoms, 24 k-points): 17 s on 4 vCPUs (AMD EPYC).", "r²SCAN single point (52 atoms, 100 k-points): 15 s on 16 vCPUs (AMD EPYC).", "r²SCAN single point with band energies, 2 runs (52 atoms, 24 k-points): 18 s (bands at 50 k-points) and 20 s (bands at 67 k-points) on 16 vCPUs (AMD EPYC).", "r²SCAN+SOC single point with band energies (52 atoms, 24 k-points, with a search for the band edges over many further k-points): 1.9 min on 16 vCPUs (AMD EPYC).", "Together these used 46 vCPU-minutes."]}}